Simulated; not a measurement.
{"formula": "NdFe2Ge2", "space_group": "I4/mmm", "property": "plasma frequency and Fermi velocity", "method": {"name": "r²SCAN", "program": "Our DFT code and BoltzTraP2 26.3.1", "known_error": "In our tests on 28 metals, its plasma frequencies missed the measured ones by 13% in the median and were mostly too high, most of all in the magnets Fe and FeSn, at 1.7 and 2.6 times the measured."}, "notes": ["BoltzTraP2 interpolated the bands from 210 irreducible k-points. The sums over the Fermi surface are at 300 K, without spin–orbit coupling. The plasma frequency is Drude's, unscreened. All electrons are taken to have one mean free path λ, which isn't calculated. Correlations that make electrons heavier are left out.", "These are the figures of the magnetic order that is given, and can change much with that order.", "The remaining notes are on the crystal's structure and ground state.", "Nd is calculated as trivalent, with its 4f electrons held in the core, so their moment and levels are left out. Its PAW file is pslibrary's, regenerated with an added f projector that was set by agreement with VASP.", "r²SCAN puts the magnetic metals Cr, Fe and Co too low in energy beside many of their compounds, so one that has been made can seem unstable, most of all where that element is among its competing phases.", "r²SCAN can give a metal moments that are too large, or that the real one lacks, and can choose the wrong order."], "values": {"plasma_frequency_eV": 3.89, "rms_fermi_velocity_1e5_m_per_s": 4.96, "resistivity_times_mean_free_path_1e-16_ohm_m2": 19.0, "lowest_plasma_frequency_eV": 3.71, "highest_plasma_frequency_eV": 4.23, "resistivity_times_mean_free_path_along_best_axis_1e-16_ohm_m2": 18.1, "resistivity_times_mean_free_path_along_worst_axis_1e-16_ohm_m2": 19.5, "spin_polarisation_of_current_percent": 62}, "structure": {"cell": {"a": 4.008, "c": 10.932}, "sites": [["Nd", "2a", 0, 0, 0], ["Fe", "4d", 0, 0.5, 0.25], ["Ge", "4e", 0, 0, 0.3822]], "relaxed_in": "r²SCAN", "starting_structure": "a calculated one from the Materials Project"}, "ground_state": {"method": "r²SCAN", "program": "our DFT code", "energy_above_hull_meV_per_atom": 6, "magnetic_order_without_4f_moments": "ferromagnetic"}, "notes_on_the_results": {"notes": ["The plasma frequency is 3.71 eV in the ab plane and 4.23 along c, with a root mean square of 3.89.", "The resistivity times λ is 19.5 × 10⁻¹⁶ Ω m² in the ab plane and 18.1 along c, with a harmonic mean of 19.0.", "The mean plasma frequency is 3.50 eV for the majority spin and 1.70 eV for the minority spin, which add in squares. In these sums the two spins have 0.15 and 0.27 states per eV and atom, with root-mean-square velocities of 7.46 and 2.70 × 10⁵ m/s. With one relaxation time, the current's spin polarisation is 62%, in favour of the majority spin."]}, "run_times": {"this_property": ["Our DFT code, r²SCAN single point with band energies (5 atoms, 1,152 k-points, bands at 89 k-points, spin-polarised): 25 s on 4 vCPUs (AMD EPYC).", "Our DFT code, r²SCAN single point with band energies, 2 runs (5 atoms, 1,152 k-points, spin-polarised): 13 s (bands at 210 k-points) and 15 s (bands at 320 k-points) on 16 vCPUs (AMD EPYC).", "BoltzTraP2, band interpolation and Boltzmann transport, 2 runs (5 atoms, 8 bands): 11 s (210 irreducible k-points) and 12 s (89 irreducible k-points) on 4 vCPUs (Intel Xeon).", "Together these used 11 vCPU-minutes."]}}